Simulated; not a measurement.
{"formula": "La2Cd2SbPO2", "space_group": "P4mm", "property": "Mössbauer parameters", "of": {"nucleus": "121Sb"}, "method": {"name": "r²SCAN", "program": "dft", "known_error": "In our tests its isomer shifts missed 16 measured ones by 0.5 mm/s on average, and its quadrupole couplings missed 83 measured ones of various elements, three of them Sb's, by 10% in the median."}, "notes": ["The parameters are for atoms at rest. Velocities are for the γ ray of 37.13 keV. The coupling is eQVzz, for the ground level's tabulated quadrupole moment Q of −543 mb (Stone, IAEA, INDC(NDS)-0833, 2021).", "The isomer shift is against InSb, from the density at the nucleus by a straight line that is fitted to the measured shifts of 16 sites. In our tests that line put InSb itself at +0.47 mm/s, and not at zero. How well it ranks similar crystals hasn't been tested.", "Spin–orbit coupling is left out, which can move the gradients at and beside Sb. In our tests it moved some heavy elements' by next to nothing, and Bi's in Bi₂Se₃ by over half.", "The remaining notes are on the crystal's structure and ground state.", "The gap in r²SCAN is typically 20 to 30% too narrow, by our tests.", "With spin–orbit coupling a gap in r²SCAN is usually too narrow, so it needn't be nearer the real one than the gap without."], "structure": {"cell": {"a": 4.263, "c": 9.474}, "sites": [["La", "1a", 0, 0, 0], ["La", "1b", 0.5, 0.5, 0.2401], ["Cd", "2c", 0.5, 0, 0.6474], ["Sb", "1a", 0, 0, 0.4409], ["P", "1b", 0.5, 0.5, 0.8227], ["O", "2c", 0.5, 0, 0.1211]], "relaxed_in": "r²SCAN", "starting_structure": "a calculated one from the Open Quantum Materials Database"}, "values": {"sites": {"Sb": {"isomer_shift_mm_per_s": 0.37, "quadrupole_coupling_mm_per_s": -6.47, "Vzz_1e21_V_per_m2": 14.8, "asymmetry": 0, "Vzz_axis": "along c"}}}, "ground_state": {"method": "r²SCAN", "program": "dft", "energy_above_hull_meV_per_atom": 14, "magnetic_order": "none"}, "notes_on_the_results": {"notes": ["By Löwdin's projections, Sb's valence shell holds 1.73 s and 4.37 p electrons, of which the p orbital along the axis of Vzz holds 1.39 electrons, and the two across it 1.49 each on average. These counts move charge from anions to cations, so they compare only between sites with like neighbours, and to about 0.03 electron. In our tests an imbalance of under 0.2 electron followed the gradient poorly. In a few test crystals an s electron was worth about −19 mm/s of shift, and a p electron +1."]}, "run_times": {"this_property": ["r²SCAN single point with electric field gradients (8 atoms, 216 k-points): 19 s on 4 vCPUs (Intel Xeon).", "r²SCAN single point (8 atoms, 216 k-points): 28 s on 4 vCPUs (Intel Xeon).", "Together these used 3.1 vCPU-minutes."]}}